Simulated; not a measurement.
{"formula": "HfAuZn", "space_group": "P-6m2", "property": "relaxed structure and formation energy", "method": {"name": "r²SCAN", "program": "our DFT code", "known_error": "On alloys and other crystals with few anions or none in our tests, it missed measured formation enthalpies by 0.05 eV per atom and volumes by 1.5% on average. Its competing phases and elements may have used any of our builds. Put on one zero, their energies agreed within 0.13 meV per atom in nine of ten, but about one magnetic run in fifty ended in another state."}, "notes": ["A learned potential took the relaxation's first steps, and DFT finished it. No distortion of lower symmetry was looked for, except any that an order of spins or orbitals brings, so the crystal may be unstable against one.", "The values with spin–orbit coupling rest on a further run, with no atom moved. All the others leave it out. In our tests on six compounds, our DFT code and VASP differed by 0.01 eV per atom on average in the coupling's effect on the formation energy.", "The hull is built from a list of measured and predicted phases of these elements, in the same method. Most of those were relaxed by a learned potential and then loosely by DFT, which in a few left the potential's cell as it was.", "In our tests the cohesive energies of 22 transition metals missed by 0.4 eV per atom on average, and a compound carries its elements' errors in proportion.", "The states at the Fermi level are averaged over about 0.1 eV.", "The formation energy is relative to hcp Hf, fcc Au and hcp Zn."], "caution": "Some of these results are doubtful; see the notes after them.", "structure": {"cell": {"a": 4.47, "c": 3.019}, "sites": [["Hf", "1a", 0, 0, 0], ["Au", "1d", "1/3", "2/3", 0.5], ["Zn", "1f", "2/3", "1/3", 0.5]], "relaxed_in": "r²SCAN", "before_relaxation": {"source": "a calculated one from the Alexandria database", "space_group": "P-6m2", "cell": {"a": 4.514, "c": 3.032}, "sites": [["Hf", "1a", 0, 0, 0], ["Au", "1d", "1/3", "2/3", 0.5], ["Zn", "1f", "2/3", "1/3", 0.5]]}}, "values": {"formation_energy_eV_per_atom": -0.419, "energy_above_hull_meV_per_atom": 50, "cohesive_energy_eV_per_atom": 4.17, "band_gap_eV": 0.0, "states_at_fermi_level_per_eV_per_atom": 0.6, "unenhanced_sommerfeld_coefficient_mJ_per_K2_per_mol_of_atoms": 1.41, "density_g_per_cm3": 14.01, "volume_Å3_per_atom": 17.42, "magnetic_order": "none", "formation_energy_with_spin_orbit_eV_per_atom": -0.447, "band_gap_with_spin_orbit_eV": 0.0, "states_at_fermi_level_with_spin_orbit_per_eV_per_atom": 0.6, "dimensions_of_bonding": 3, "is_polar": false, "nearest_neighbours_Å": {"Au–Zn": 2.58, "Hf–Au": 2.99}, "neighbours": {"Hf": "6 Au at 2.99 Å, 6 Zn at 2.99 Å and 2 Hf at 3.02 Å", "Au": "3 Zn at 2.58 Å, 6 Hf at 2.99 Å and 2 Au at 3.02 Å", "Zn": "3 Au at 2.58 Å, 6 Hf at 2.99 Å and 2 Zn at 3.02 Å"}, "lowest_mixture_of_other_formulas": [{"formula": "Hf7Au10", "space_group": "Cmce", "share_of_atoms": 0.567, "formation_energy_eV_per_atom": -0.603, "structure_is_from": "the Materials Project"}, {"formula": "Hf6Zn23", "space_group": "Fm-3m", "share_of_atoms": 0.351, "formation_energy_eV_per_atom": -0.219, "structure_is_from": "Alexandria"}, {"formula": "HfZn2", "space_group": "Fd-3m", "share_of_atoms": 0.082, "formation_energy_eV_per_atom": -0.288, "structure_is_from": "the Materials Project"}], "energy_above_that_mixture_meV_per_atom": 23}, "notes_on_the_results": {"notes": ["The crystal lies 50 meV per atom above another structure of this formula, one from OQMD in space group P-62m. That structure has a formation energy of −0.469 eV per atom and 17.8 Å³ per atom, and is listed with 9 atoms in its primitive cell. On its own mesh of k-points, that structure's gap is zero in r²SCAN.", "No lower state came from starting with parallel or opposed spins."]}, "run_times": {"relaxation_and_ground_state": ["The learned potential PET-MAD, first guess at the structure, which DFT may not use (3 atoms): 15 s on 4 vCPUs (AMD EPYC).", "Our DFT code, r²SCAN single point, 8 runs: from 7 s (3 atoms, 768 k-points, light settings) to 41 s (6 atoms, 384 k-points, spin-polarised, light settings) on 4 vCPUs (Intel Xeon), summing to 2.0 min.", "Our DFT code, r²SCAN relaxation (3 atoms, 972 k-points, 5 steps): 12 s on 4 vCPUs (Intel Xeon).", "Our DFT code, r²SCAN relaxation (3 atoms, 4,950 k-points, 5 steps): 14 s on 16 vCPUs (Intel Xeon).", "Our DFT code, r²SCAN single point with band energies (3 atoms, 1,053 k-points, bands at 336 k-points): 12 s on 4 vCPUs (Intel Xeon).", "Our DFT code, r²SCAN single point with density of states (3 atoms, 3,211 k-points): 25 s on 4 vCPUs (Intel Xeon).", "Our DFT code, r²SCAN+SOC single point with density of states (3 atoms, 3,211 k-points): 9 s on 16 vCPUs (AMD EPYC).", "Together these used 19 vCPU-minutes."]}}